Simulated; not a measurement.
{"formula": "Na5FeO4", "space_group": "Pbca", "property": "relaxed structure and formation energy", "method": {"name": "r²SCAN+U (U = 2.5 eV on Fe)", "program": "dft", "known_error": "On oxides and halides with a U in our tests, it missed measured formation enthalpies by 0.03 eV per atom and volumes by 1% on average. Its competing phases and elements may have used any of our builds. Put on one zero, their energies agreed within 0.13 meV per atom in nine of ten, but about one magnetic run in fifty ended in another state."}, "notes": ["A learned potential took the relaxation's first steps, and DFT finished it. No distortion of lower symmetry was looked for, except any that an order of spins or orbitals brings, so the crystal may be unstable against one.", "The hull is built from a list of measured and predicted phases of these elements, in the same method. Most of those were relaxed by a learned potential and then loosely by DFT, which in a few left the potential's cell as it was.", "The energies of the metals with a U, and of O₂, F₂ and Cl₂, each have a shift that is fitted to measured formation enthalpies.", "A label such as Na1 counts that element's sites, in the structure's order.", "The formation energy is relative to bcc Na, Fe's fitted energy and O₂'s fitted energy.", "In our tests on oxides, the gap in r²SCAN with a U missed measured ones by 0.5 eV on average, and was about as often too wide as too narrow.", "r²SCAN+U can choose the wrong magnetic order, or give one to a crystal that really has none."], "caution": "Some of these results are doubtful; see the notes after them.", "values": {"formation_energy_eV_per_atom": -1.614, "energy_above_hull_meV_per_atom": 2, "band_gap_eV": 2.56, "gap_is_direct": true, "least_direct_gap_eV": 2.56, "density_g_per_cm3": 2.84, "volume_Å3_per_atom": 13.73, "magnetic_order": "antiferromagnetic", "kind_of_order_is_decided_in_this_method": false, "net_moment_μB_per_formula_unit": 0.0, "dimensions_of_bonding": 3, "is_polar": false, "nearest_neighbours_Å": {"Fe–O": 1.88, "Na–O": 2.22}, "neighbours": {"Na1": "6 O (4 at 2.32 to 2.49 and 2 at 2.78 to 2.88 Å) and 1 Fe at 2.75 Å [NaO₆ octahedron, uneven bonds, angles 66 to 115°]", "Na2": "4 O (3 at 2.22 to 2.32 and 1 at 2.61 Å) [NaO₄, with angles of 79 to 124°]", "Na3": "4 O at 2.33 to 2.49 Å [NaO₄, with angles of 78 to 134°]", "Na4": "4 O at 2.27 to 2.47 Å [NaO₄, with angles of 79 to 130°]", "Na5": "4 O at 2.36 to 2.42 Å [NaO₄, with angles of 80 to 155°; 1 more O at 3.18 Å]", "Fe": "4 O (2 at 1.88, 1 at 1.90 and 1 at 1.91 Å) [FeO₄ tetrahedron, angles 106 to 113°]", "O1": "1 Fe at 1.88 Å and 6 Na (5 at 2.24 to 2.47 and 1 at 2.88 Å)", "O2": "1 Fe at 1.88 Å and 6 Na at 2.22 to 2.78 Å", "O3 and O4": "1 Fe at 1.90 to 1.91 Å and 5 Na at 2.27 to 2.49 Å"}, "shortest_distances_of_other_pairs_Å": {"Na–Na": 2.82}, "lowest_mixture_of_other_formulas": [{"formula": "Na8Fe2O7", "space_group": "P2_1/c", "share_of_atoms": 0.85, "formation_energy_eV_per_atom": -1.653, "structure_is_from": "the Materials Project"}, {"formula": "Na2O", "space_group": "Fm-3m", "share_of_atoms": 0.15, "formation_energy_eV_per_atom": -1.406, "structure_is_from": "the Materials Project"}], "energy_above_that_mixture_meV_per_atom": 2}, "measured": ["Measured at an unlisted temperature: a = 5.974 Å, b = 18.082 Å and c = 10.334 Å (Brachtel and Hoppe, Zeitschrift für anorganische und allgemeine Chemie 446, 77, 1978; COD 1534306). The relaxed volume is 1.6% smaller. In the measured cell, the relaxed fractional coordinates put every atom within 0.05 Å of its measured place.", "Measured: volume 13.95 Å³/atom (diffraction)."], "structure": {"cell": {"a": 5.934, "b": 17.949, "c": 10.314}, "sites": [["Na", "8c", 0.0696, 0.1395, 0.2009], ["Na", "8c", 0.079, 0.0653, 0.939], ["Na", "8c", 0.0915, 0.5015, 0.163], ["Na", "8c", 0.1089, 0.6709, 0.8282], ["Na", "8c", 0.1094, 0.7485, 0.5823], ["Fe", "8c", 0.1703, 0.1236, 0.46], ["O", "8c", 0.1455, 0.6211, 0.0505], ["O", "8c", 0.1981, 0.5446, 0.3675], ["O", "8c", 0.2408, 0.6251, 0.6373], ["O", "8c", 0.2377, 0.7124, 0.3733]], "relaxed_in": "r²SCAN+U (U = 2.5 eV on Fe)", "before_relaxation": {"source": "a measured one from the Crystallography Open Database", "space_group": "Pbca", "cell": {"a": 5.974, "b": 18.082, "c": 10.334}, "sites": [["Na", "8c", 0.0751, 0.1386, 0.1995], ["Na", "8c", 0.0842, 0.0652, 0.936], ["Na", "8c", 0.0924, 0.5012, 0.1611], ["Na", "8c", 0.1038, 0.6723, 0.8272], ["Na", "8c", 0.1054, 0.7492, 0.5823], ["Fe", "8c", 0.1739, 0.1236, 0.4602], ["O", "8c", 0.1409, 0.6209, 0.0479], ["O", "8c", 0.1987, 0.5454, 0.3674], ["O", "8c", 0.2361, 0.6255, 0.637], ["O", "8c", 0.236, 0.7114, 0.3735]]}}, "notes_on_the_results": {"notes": ["Through its 4 to 6 O, each Na shares faces with 0 to 3 Na and 0 to 1 Fe, edges with 1 to 3 Na and 1 to 2 Fe, and corners with 13 to 15 Na (Na–O–Na 75 to 171°) and 0 to 2 Fe. Through its 4 O, Fe shares a face with 1 Na, edges with 6 Na, and corners with 7 Na.", "Another structure of this formula, one built by analogy in space group Pmn2_1, lies 5 meV per atom above the crystal, which counts as a tie, and has nearly the same volume.", "The relaxed crystal is itself among the listed phases, one from the Materials Project, and the Materials Project or the COD lists a sample in its space group.", "The magnetic order is undecided, since the lowest states are too close to rank with confidence.", "Occupations of the d shells' natural orbitals, out of 1 for each spin, with U = 2.5 eV on Fe: Fe, majority 1.00 × 2, 0.99 × 3 and minority 0.24, 0.23 × 2, 0.14 × 2.", "The band gap is direct, at Γ. The valence bands are as high at a point near k = (0.13, 0, 0), to within 0.01 eV. Here k is in the reciprocal axes of the conventional cell."]}, "run_times": {"relaxation_and_ground_state": ["The learned potential PET-OMat, first guess at the structure, which DFT may not use (80 atoms): 11 s on 4 vCPUs (Intel Xeon).", "r²SCAN+U single point, 36 runs (spin-polarised): from 15 s (80 atoms, 8 k-points, light settings) to 3.0 min (80 atoms, 40 k-points) on 16 vCPUs, summing to 18 min.", "r²SCAN+U single point (80 atoms, 6 k-points, light settings): 25 s on 4 vCPUs (AMD EPYC).", "r²SCAN+U relaxation (80 atoms, 12 k-points, spin-polarised, 5 steps): 45 s on 16 vCPUs (AMD EPYC).", "r²SCAN+U single point with band energies, 2 runs (80 atoms, 40 k-points, spin-polarised): 1.7 min (bands at 11 k-points) and 2.8 min (bands at 39 k-points) on 16 vCPUs (AMD EPYC).", "Together these used 6.4 vCPU-hours."]}}